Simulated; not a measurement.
{"title": "The residual resistivity of Mo3Si (A15) with C on sites of Mo, 6.2 for each 100 of all its sites, which is 8% of its Mo sites", "composition, at.%": {"Si": 25.0, "Mo": 68.8, "C": 6.2}, "the perfect crystal": "Mo3Si (A15), Pm-3n (223)", "series": ["The residual resistivity of Mo3Si (A15) with C on sites of Mo", "The residual resistivity of Mo3Si (A15) with defects, about 6 for each 100 of all the crystal's sites", "The residual resistivity of silicides with C on sites of the other element, about 6 for each 100 of all the crystal's sites"], "method": "The Kubo–Greenwood formula, summed by our own script on the levels and velocities of plane-wave PAW DFT in VASP 6.6.1, in r²SCAN, PBEsol and LDA, all on structures that PBEsol relaxed at 520 eV on 2×2×2 k-points. Each method has one self-consistent run on each cell, on 8 other inequivalent k-points, at 400 eV, with a Gaussian smearing of 0.1 eV and the PBE PAW datasets C, Si and Mo. The runs have no spin, and no moments were tried. A periodic cell conducts perfectly by itself, so each one's conductivity, as a mean over directions, was summed with an added scattering rate η of 0.1 to 0.5 eV (a Lorentzian's half width), and fitted to 1/(ρ + aη) + cη. The result is the cells' mean ρ, and the extrapolation is our own. The atoms are at rest, so it leaves out phonons, as well as grain boundaries, surfaces, spin–orbit coupling and localisation beyond the cell.", "structures found by": "Three supercells of different shapes each had 48 Si and 144 Mo sites. In each, 12 random Mo atoms were replaced by C. Each cell was shaken and relaxed on the learned potential PET-MAD, and PBEsol then relaxed its atoms and its cell. The disorder is frozen in, and wasn't annealed. We didn't calculate whether the crystal would hold so much, or would hold it in this form, so a real film may instead have other defects, clusters or a second phase.", "our tests": "We compared about 680 of our results with about 3 defects for each 100 sites, in PBEsol, with the dilute limit by another method and program, which they needn't match exactly. In hosts with ample carriers, about 530 defects with no spin gave a median of 0.99 times that limit, with four fifths between 0.78 and 1.22 times, and all between 0.3 and 2.5. Another 70 weak scatterers, whose limit is under 5 µΩ·cm, gave 0.8 to 2.3 times, and 34 that were run with spin 0.2 to 1.9. In semimetals and other hosts with few carriers, 46 gave 0.1 to 3.3 times. That leaves out the cases that we call unresolved and ten whose guests lay in another place, and no larger amount was compared. The functionals share these errors, so their spread is no bound on them.", "lab check": "This method narrowly passed its lab check on crystals. r²SCAN (or PBEsol, for three with moments) was off by a factor of 1.32 on average, where our limit for passing is 1.35, against the measured residual resistivities of 21 crystals with 2 to 26% of vacancies or solutes. It gave 0.6 to 1.3 times the measured value, but 3.5 times for one nitride whose perfect crystal is unstable. It put in the right order all ten pairs that differ only in amount, and whose measured values differ by over 20%. None had interstitials or exchanged atoms, and none was of NiAl, TiN, Ru, Mo, Rh or Ir.", "doubts": ["Some of these results are doubtful; see the notes after them."], "results": {"r²SCAN": {"the residual resistivity, in µΩ·cm": 91.0, "the same from each cell alone, µΩ·cm": [92.5, 95.8, 84.7], "the same from η of 0.2 to 0.6 eV, µΩ·cm": 92.2, "the same for the perfect crystal, which should give zero, µΩ·cm": 2.9, "states at the Fermi level, per eV and atom": 0.49, "the perfect crystal's states there": 0.41}, "PBEsol": {"the residual resistivity, in µΩ·cm": 89.9, "the same from each cell alone, µΩ·cm": [91.1, 95.2, 83.4], "the same from η of 0.2 to 0.6 eV, µΩ·cm": 91.2, "the same for the perfect crystal, which should give zero, µΩ·cm": 3.2, "states at the Fermi level, per eV and atom": 0.52, "the perfect crystal's states there": 0.43}, "LDA": {"the residual resistivity, in µΩ·cm": 89.6, "the same from each cell alone, µΩ·cm": [90.8, 95.0, 83.1], "the same from η of 0.2 to 0.6 eV, µΩ·cm": 90.8, "the same for the perfect crystal, which should give zero, µΩ·cm": 3.2, "states at the Fermi level, per eV and atom": 0.52, "the perfect crystal's states there": 0.43}}, "the methods' range, as % of their mean": 2, "the resistivity over the number of defects for each 100 of all the sites, µΩ·cm": {"r²SCAN": 15, "PBEsol": 14, "LDA": 14}, "the relaxed cells, in PBEsol": {"density, g/cm³": 8.76, "the perfect crystal's density, g/cm³": 9.2, "swelling over the perfect crystal with as many sites, % by volume (unsure by 0.5 points or more)": -2.0, "the largest principal strain of any cell against the perfect crystal, at equal volumes, % (unsure by up to 2 points)": 1.5, "rms move of the atoms from their sites, Å": 0.3, "shortest and typical distance from an atom of the first element to the nearest of the second, Å": {"C–C": [2.96, 3.35], "C–Si": [1.9, 2.0], "C–Mo": [2.06, 2.16], "Si–Si": [3.81, 4.06], "Si–Mo": [2.46, 2.59], "Mo–Mo": [2.35, 2.44]}}, "the first cell": {"vectors, Å": [[0.024, -9.487, -9.772], [0.006, -9.502, 9.787], [-14.455, 0.022, 0.014]], "atoms, Å": [["C", -5.83, -14.22, 3.49], ["C", -7.45, -5.87, -3.76], ["C", -1.47, -5.89, -5.18], ["C", -4.45, -6.31, 1.25], ["C", -3.29, -8.47, -0.45], ["C", -2.71, -5.91, 5.76], ["C", -10.6, -8.55, -3.04], ["C", -13.43, -9.71, -1.36], ["C", -11.09, -8.32, 5.13], ["C", -10.97, -5.69, -2.38], ["C", -13.09, -15.24, 0.35], ["C", -11.01, -17.93, 0.37], ["Si", -7.22, -11.89, 2.4], ["Si", -9.66, -14.32, -0.01], ["Si", -7.22, -7.19, -2.33], ["Si", -9.6, -9.49, -4.89], ["Si", -7.26, -7.16, 2.39], ["Si", -9.77, -9.57, -0.06], ["Si", -7.19, -7.13, 7.27], ["Si", -9.52, -9.55, 4.83], ["Si", -7.24, -2.46, -2.5], ["Si", -9.61, -14.14, 4.73], ["Si", -7.21, -2.37, 2.44], ["Si", -9.7, -4.7, -0.01], ["Si", -7.26, -11.81, -2.5], ["Si", -9.66, -4.79, 4.86], ["Si", -7.17, -16.58, 2.39], ["Si", -9.48, -0.05, -0.06], ["Si", -2.44, -11.92, 2.5], ["Si", -4.87, -14.22, -0.01], ["Si", -2.33, -7.12, -2.37], ["Si", -4.78, -9.42, -4.86], ["Si", -2.33, -7.1, 2.54], ["Si", -4.93, -9.48, 0.08], ["Si", -2.37, -16.61, -2.39], ["Si", -4.77, -9.49, 4.89], ["Si", -2.38, -2.43, -2.48], ["Si", -4.65, -4.88, -4.72], ["Si", -2.35, -11.84, -7.27], ["Si", -4.82, -4.76, -0.02], ["Si", -2.36, -11.76, -2.45], ["Si", -4.79, -4.8, 4.76], ["Si", -2.47, -16.55, 2.5], ["Si", -4.78, -9.5, 9.77], ["Si", -12.05, -11.91, 2.42], ["Si", -0.19, -14.12, -0.04], ["Si", -12.11, -7.33, -2.45], ["Si", -14.41, -9.42, -4.86], ["Si", -12.06, -7.15, 2.4], ["Si", -0.18, -9.38, 0.15], ["Si", -12.06, -16.58, -2.36], ["Si", -0.08, -9.46, 4.91], ["Si", -12.0, -11.76, 7.34], ["Si", -14.32, -4.65, -4.8], ["Si", -12.01, -11.79, -7.35], ["Si", -14.4, -4.69, 0.0], ["Si", -12.01, -11.85, -2.48], ["Si", -14.45, -4.78, 4.84], ["Si", -12.0, -7.06, -7.27], ["Si", -14.4, -18.87, 0.04], ["Mo", -9.66, -11.93, 1.18], ["Mo", -9.61, -11.85, 3.63], ["Mo", -7.3, -10.71, -0.05], ["Mo", -7.25, -13.07, -0.05], ["Mo", -8.14, -14.26, 2.39], ["Mo", -9.51, -6.91, -3.81], ["Mo", -9.8, -7.21, -1.28], ["Mo", -7.2, -7.96, -4.92], ["Mo", -6.08, -9.48, -2.45], ["Mo", -8.75, -9.47, -2.45], ["Mo", -9.71, -7.16, 1.17], ["Mo", -9.63, -7.17, 3.61], ["Mo", -7.39, -5.96, -0.05], ["Mo", -7.33, -8.34, 0.0], ["Mo", -6.03, -9.53, 2.45], ["Mo", -8.45, -9.53, 2.38], ["Mo", -9.54, -7.15, 6.08], ["Mo", -9.61, -16.66, -1.27], ["Mo", -7.2, -5.94, 4.81], ["Mo", -7.17, -8.38, 4.84], ["Mo", -6.0, -9.53, 7.3], ["Mo", -8.39, -9.53, 7.3], ["Mo", -9.63, -11.86, 6.11], ["Mo", -9.66, -2.31, -1.23], ["Mo", -7.16, -10.84, 4.87], ["Mo", -7.14, -13.47, 4.94], ["Mo", -6.14, -4.81, -2.37], ["Mo", -8.9, -4.72, -2.48], ["Mo", -9.64, -2.34, 1.22], ["Mo", -9.6, -11.85, -6.13], ["Mo", -7.16, -1.21, -0.02], ["Mo", -7.25, -3.56, -0.04], ["Mo", -6.03, -4.78, 2.35], ["Mo", -8.44, -4.75, 2.4], ["Mo", -9.63, -11.9, -3.71], ["Mo", -9.69, -11.92, -1.26], ["Mo", -7.2, -10.53, -4.88], ["Mo", -7.19, -13.02, -4.93], ["Mo", -6.02, -14.21, -2.5], ["Mo", -8.41, -14.25, -2.48], ["Mo", -9.59, -16.65, 1.18], ["Mo", -9.57, -7.09, -6.17], ["Mo", -7.21, -15.43, -0.06], ["Mo", -7.15, -17.81, -0.03], ["Mo", -5.98, -9.47, -7.32], ["Mo", -8.38, -9.47, -7.32], ["Mo", -4.83, -11.85, 1.21], ["Mo", -4.85, -11.99, 3.67], ["Mo", -2.45, -10.36, -0.02], ["Mo", -2.49, -12.91, 0.01], ["Mo", -1.3, -14.25, 2.49], ["Mo", -3.92, -14.24, 2.41], ["Mo", -4.79, -7.14, -3.53], ["Mo", -4.85, -7.18, -0.92], ["Mo", -2.36, -7.97, -4.82], ["Mo", -0.8, -9.45, -2.46], ["Mo", -3.54, -9.42, -2.45], ["Mo", -4.84, -7.14, 3.25], ["Mo", -2.43, -6.21, 0.09], ["Mo", -1.24, -9.5, 2.53], ["Mo", -3.61, -9.55, 2.55], ["Mo", -4.79, -7.09, 6.0], ["Mo", -4.8, -16.61, -1.29], ["Mo", -2.44, -8.03, 4.89], ["Mo", -1.21, -9.47, 7.36], ["Mo", -3.6, -9.51, 7.32], ["Mo", -4.79, -11.93, 6.14], ["Mo", -4.79, -2.39, -1.23], ["Mo", -2.43, -10.71, 4.92], ["Mo", -2.36, -13.36, 4.93], ["Mo", -1.07, -4.72, -2.35], ["Mo", -3.59, -4.81, -2.34], ["Mo", -4.79, -2.37, 1.22], ["Mo", -4.78, -11.84, -6.12], ["Mo", -2.38, -1.2, 0.01], ["Mo", -2.36, -3.66, 0.0], ["Mo", -1.17, -4.74, 2.41], ["Mo", -3.57, -4.7, 2.39], ["Mo", -4.78, -11.84, -3.67], ["Mo", -4.84, -11.81, -1.25], ["Mo", -2.36, -10.63, -4.87], ["Mo", -2.38, -13.33, -4.87], ["Mo", -1.21, -14.22, -2.47], ["Mo", -3.64, -14.21, -2.42], ["Mo", -4.79, -16.62, 1.18], ["Mo", -4.85, -7.05, -6.1], ["Mo", -2.47, -15.37, 0.01], ["Mo", -2.4, -17.79, 0.04], ["Mo", -1.18, -9.42, -7.29], ["Mo", -3.59, -9.46, -7.29], ["Mo", -0.05, -11.88, 1.25], ["Mo", -14.44, -11.85, 3.71], ["Mo", -12.12, -10.85, -0.01], ["Mo", -12.08, -13.46, -0.04], ["Mo", -10.72, -14.25, 2.42], ["Mo", -13.25, -14.24, 2.43], ["Mo", -14.39, -7.01, -3.65], ["Mo", -14.38, -7.03, -1.21], ["Mo", -11.97, -5.82, -4.87], ["Mo", -11.92, -8.31, -4.82], ["Mo", -14.43, -7.06, 1.24], ["Mo", -14.42, -7.13, 3.68], ["Mo", -12.03, -5.87, -0.02], ["Mo", -12.17, -8.39, -0.01], ["Mo", -10.87, -9.54, 2.36], ["Mo", -13.25, -9.51, 2.45], ["Mo", -14.44, -7.1, 6.1], ["Mo", 0.02, -16.54, -1.21], ["Mo", -12.0, -6.32, 4.88], ["Mo", -10.83, -9.42, 7.24], ["Mo", -13.26, -9.42, 7.35], ["Mo", -14.4, -11.81, 6.15], ["Mo", -14.4, -2.3, -1.2], ["Mo", -12.05, -10.25, 4.86], ["Mo", -12.0, -12.85, 4.87], ["Mo", -12.89, -4.65, -2.43], ["Mo", -14.42, -2.3, 1.23], ["Mo", -14.42, -11.83, -6.11], ["Mo", -12.02, -0.73, -0.01], ["Mo", -12.04, -3.39, 0.03], ["Mo", -10.84, -4.75, 2.45], ["Mo", -13.22, -4.73, 2.46], ["Mo", -14.42, -11.86, -3.69], ["Mo", -14.41, -11.78, -1.21], ["Mo", -12.02, -10.76, -4.91], ["Mo", -12.03, -13.2, -4.91], ["Mo", -10.83, -14.31, -2.49], ["Mo", -13.25, -14.24, -2.52], ["Mo", -0.03, -16.53, 1.24], ["Mo", -14.36, -7.03, -6.1], ["Mo", -10.8, -9.42, -7.34], ["Mo", -13.23, -9.41, -7.3]]}, "notes_on_the_results": {"doubts": ["In the relaxation up to 12 of a cell's atoms on sites moved by over 0.6 Å, so many of its defects may have changed their form, and the name says only how they began."]}, "run_times": ["relaxations with the learned potential PET-MAD, and not DFT, 4 runs (192 atoms): 28 to 2,099 s each on 4 vCPUs (AMD EPYC, Intel Xeon).", "PBEsol relaxation, in VASP, 8 runs (192 atoms): 935 to 6,401 s each on 32 vCPUs (AMD EPYC, Intel Xeon).", "r²SCAN single point with optical matrix elements, in VASP, 6 runs (192 atoms): 1,531 to 3,871 s each on 32 vCPUs (AMD EPYC, Intel Xeon).", "PBEsol single point with optical matrix elements, in VASP, 6 runs (192 atoms): 1,075 to 1,965 s each on 32 vCPUs (AMD EPYC, Intel Xeon).", "LDA single point with optical matrix elements, in VASP, 6 runs (192 atoms): 1,205 to 3,152 s each on 32 vCPUs (AMD EPYC, Intel Xeon)."]}